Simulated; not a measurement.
{"formula": "Sc7BiP5", "space_group": "Cmcm", "property": "electric field gradients and quadrupole couplings", "method": {"name": "r²SCAN", "program": "dft", "known_error": "In our tests on 74 crystals, 83 quadrupole couplings of various elements lay typically 10% from the measured ones, and within 25% four times in five, though small ones can be far off."}, "notes": ["The gradients are for atoms at rest. Vzz is the tensor's principal value of largest size. A coupling is the size of eQVzz/h, for the isotope's tabulated quadrupole moment Q (Stone, IAEA, INDC(NDS)-0833, 2021, and for Bi arXiv:2503.19488). A site's number counts its element's sites in the structure's order. The gradients are calculated with harder PAW data than usual, which can change the gradients at elements other than Bi by about a tenth.", "Spin–orbit coupling is left out, which can move the gradients at and beside Bi. In our tests it moved some heavy elements' by next to nothing, and Bi's in Bi₂Se₃ by over half."], "values": {"sites": {"Sc1": {"Vzz_1e21_V_per_m2": -3.45, "asymmetry": 0.69, "isotope": "45Sc", "quadrupole_coupling_size_MHz": 18.3, "highest_NQR_line_MHz": 3.73}, "Sc2": {"Vzz_1e21_V_per_m2": 2.87, "asymmetry": 0.01, "isotope": "45Sc", "quadrupole_coupling_size_MHz": 15.3, "highest_NQR_line_MHz": 3.28}, "Sc3": {"Vzz_1e21_V_per_m2": -1.63, "asymmetry": 0.39, "isotope": "45Sc", "quadrupole_coupling_size_MHz": 8.67, "highest_NQR_line_MHz": 1.83}, "Sc4": {"Vzz_1e21_V_per_m2": -0.57, "asymmetry": 0.39, "isotope": "45Sc", "quadrupole_coupling_size_MHz": 3.01, "highest_NQR_line_MHz": 0.636}, "Bi": {"Vzz_1e21_V_per_m2": -22.5, "asymmetry": 0.42, "Vzz_axis": "along a", "isotope": "209Bi", "quadrupole_coupling_size_MHz": 229, "highest_NQR_line_MHz": 37.6}, "P1": {"Vzz_1e21_V_per_m2": -1.28, "asymmetry": 0.17}, "P2": {"Vzz_1e21_V_per_m2": -1.12, "asymmetry": 0.2}, "P3": {"Vzz_1e21_V_per_m2": -0.44, "asymmetry": 0.47}}}, "structure": {"cell": {"a": 3.828, "b": 12.425, "c": 22.407}, "sites": [["Sc", "4c", 0, 0.4822, 0.25], ["Sc", "8f", 0, 0.0916, 0.6034], ["Sc", "8f", 0, 0.1706, 0.1715], ["Sc", "8f", 0, 0.3638, 0.5344], ["Bi", "4c", 0, 0.7995, 0.25], ["P", "4a", 0, 0, 0], ["P", "8f", 0, 0.272, 0.0726], ["P", "8f", 0, 0.4591, 0.6409]], "relaxed_in": "r²SCAN", "starting_structure": "a guess, made by putting other elements into another crystal's structure, and relaxing or resizing it with learned potentials"}, "ground_state": {"method": "r²SCAN", "program": "dft", "energy_above_hull_meV_per_atom": 0, "magnetic_order": "none"}, "notes_on_the_results": {"notes": ["By Löwdin's projections, Bi's p orbital along the axis of Vzz holds 1.37 electrons, and the two across it 1.36 each on average. These counts move charge from anions to cations, so they compare only between sites with like neighbours, and to about 0.03 electron. In our tests an imbalance of under 0.2 electron followed the gradient poorly.", "At Sc1, Sc2, Sc3, Sc4, P1, P2 and P3, a coarser mesh of k-points may change the gradient by up to a quarter, or by 0.04 × 10²¹ V/m² where it is small."]}, "run_times": {"this_property": ["r²SCAN single point with electric field gradients, 2 runs (26 atoms, 800 eV cutoff): 37 s (96 k-points) and 66 s (216 k-points) on 16 vCPUs (AMD EPYC).", "r²SCAN single point (26 atoms, 216 k-points): 28 s on 16 vCPUs (AMD EPYC).", "Together these used 35 vCPU-minutes."]}}